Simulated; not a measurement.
{"formula": "Ta4AlC3", "space_group": "P6_3/mmc", "property": "the optical frequencies, with the atoms that move in each", "method": {"name": "lattice dynamics at Γ, starting from the crystal as relaxed in r²SCAN+D3", "program": "our DFT code", "run_in": "r²SCAN+D3", "as_run": ["Our DFT code calculated the vibrations at Γ by perturbation theory in r²SCAN+D3, for the relaxed crystal."], "in_general": "The harmonic frequencies at the zone centre of the primitive cell are calculated in the ground state's own method and magnetic order, for a metal or an insulator. They leave out the longitudinal shift, anharmonicity and the rest of the zone, so they can't show that a crystal is stable. Against 15 or more crystals' measurements, r²SCAN's and HSE06's highest frequency was typically 2 or 3% off, more if soft. Our DFT code gives the force constants, or VASP the forces on displaced atoms, from which our own scripts take them. The scripts impose the crystal's symmetry and the acoustic sum rule, and find the modes.", "caveats": ["Two forms have this group. This is α, of the Ti₄AlN₃ type, and β is calculated apart."]}, "notes": ["Our DFT code calculated the vibrations at Γ by perturbation theory in r²SCAN+D3, for the relaxed crystal."], "values": {"lowest_optical_vibration_at_Γ_in_cm⁻¹": 42, "highest_vibration_at_Γ_without_the_longitudinal_shift_in_cm⁻¹": 688}, "structure": {"cell": {"a": 3.115, "c": 24.066}, "sites": [["Ta", "4e", 0, 0, 0.1578], ["Ta", "4f", "1/3", "2/3", 0.0553], ["Al", "2c", "1/3", "2/3", 0.25], ["C", "2a", 0, 0, 0], ["C", "4f", "1/3", "2/3", 0.6081]], "relaxed_in": "r²SCAN+D3", "starting_structure": "a measured one from the Crystallography Open Database"}, "notes_on_the_results": {"notes": ["Optical vibrations at Γ in cm⁻¹, each with the element that has the largest share of its kinetic energy: 42 (×2, 95% Ta), 61 (95% Ta), 66 (×2, 92% Ta), 83 (×2, 97% Ta), 102 (91% Ta), 118 (×2, 94% Ta), 123 (×2, 96% Ta), 127 (×2, 100% Ta), 129 (×2, 100% Ta), 133 (98% Ta), 178 (95% Ta), 186 (×2, 91% Al), 186 (×2, 91% Al), 191 (100% Ta), 207 (98% Ta), 214 (100% Ta), 349 (92% Al), 350 (92% Al), 558 (×2, 97% C), 558 (×2, 97% C), 609 (95% C), 609 (95% C), 652 (98% C), 652 (98% C), 655 (×2, 98% C), 655 (×2, 97% C), 657 (×2, 97% C), 657 (×2, 98% C), 686 (100% C), 688 (100% C).", "Each element's frequency in cm⁻¹, if one of its atoms moved in every primitive cell, all in step, with the other atoms held, as a root mean square over sites and directions: Ta 150, Al 245 and C 626. That leaves out the forces between an atom and its own copies, the nearest 3.1 Å away, so an atom that moved alone could be far faster. The root mean square of all the frequencies at Γ, with the three acoustic ones as zero, is 407 cm⁻¹."]}, "run_times": {"this_calculation": ["Our DFT code, r²SCAN+D3 DFPT Γ-point phonons with their ground state (16 atoms, 512 k-points): 3.8 min on 16 vCPUs (AMD EPYC)."]}}